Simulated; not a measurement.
{"formula": "Nd5Fe2B6", "space_group": "R-3m", "property": "magnetic ordering temperature, exchange couplings and magnons", "method": {"name": "r²SCAN linear response, with a classical Monte Carlo", "program": "Our DFT code and UppASD 6.0.2"}, "notes": ["The spins are turned slightly, with all the electrons free to relax, and the energy is mapped on E = −Σ J e·e over pairs of unit vectors, so a positive J favours parallel spins.", "The response is on a k-mesh of 252 points, with 272 empty bands and a smearing of 0.1 eV.", "The Curie–Weiss temperature is much rougher than an ordering temperature, and can have the wrong sign where couplings compete.", "A coupling's neighbours are the number of such pairs that an atom of its first site has, on average.", "An element's sites are numbered as they come in the structure.", "The remaining notes are on the crystal's structure and ground state.", "Nd is calculated as trivalent, with its 4f electrons held in the core, so their moment and levels are left out. Its PAW file is pslibrary's, regenerated with an added f projector that was set by agreement with VASP.", "r²SCAN puts the magnetic metals Cr, Fe and Co too low in energy beside many of their compounds, so one that has been made can seem unstable, most of all where that element is among its competing phases.", "r²SCAN can give a metal moments that are too large, or that the real one lacks, and can choose the wrong order."], "caution": "Some of these results are doubtful; see the notes after them.", "values": {"neel_temperature_without_4f_moments_K": 103, "mean_field_temperature_without_4f_moments_K": 235, "curie_weiss_temperature_without_4f_moments_K": -106, "model_keeps_the_order": true, "magnon_bandwidth_meV": 173, "fastest_magnon_speed_km_per_s": 65, "slowest_magnon_speed_km_per_s": 18, "mean_spins_with_what_they_induce_μB": {"Fe": 1.24}, "chief_couplings": [{"pair": "Fe–Fe", "distance_Å": 3.9, "neighbours": 2, "spins": "opposed", "J_meV": -16.0}, {"pair": "Fe–Fe", "distance_Å": 3.9, "neighbours": 1, "spins": "parallel", "J_meV": -5.9}, {"pair": "Fe–Fe", "distance_Å": 5.46, "neighbours": 2, "spins": "parallel", "J_meV": -3.7}, {"pair": "Fe–Fe", "distance_Å": 5.46, "neighbours": 4, "spins": "opposed", "J_meV": -1.8}, {"pair": "Fe–Fe", "distance_Å": 6.0, "neighbours": 1, "spins": "parallel", "J_meV": 29.2}, {"pair": "Fe–Fe", "distance_Å": 6.71, "neighbours": 1, "spins": "parallel", "J_meV": 3.2}, {"pair": "Fe–Fe", "distance_Å": 6.71, "neighbours": 2, "spins": "parallel", "J_meV": 2.3}, {"pair": "Fe–Fe", "distance_Å": 8.65, "neighbours": 2, "spins": "parallel", "J_meV": -1.9}, {"pair": "Fe–Fe", "distance_Å": 8.65, "neighbours": 4, "spins": "opposed", "J_meV": -1.0}, {"pair": "Fe–Fe", "distance_Å": 9.45, "neighbours": 6, "spins": "67% opposed", "J_meV": -2.0}]}, "structure": {"cell": {"a": 5.458, "c": 24.889}, "sites": [["Nd", "3a", 0, 0, 0], ["Nd", "6c", 0, 0, 0.2504], ["Nd", "6c", 0, 0, 0.4177], ["Fe", "6c", 0, 0, 0.1205], ["B", "18g", 0.3339, 0, 0.5]], "relaxed_in": "r²SCAN", "starting_structure": "a calculated one from the Materials Project"}, "ground_state": {"method": "r²SCAN", "program": "our DFT code", "energy_above_hull_meV_per_atom": 32, "magnetic_order_without_4f_moments": "antiferromagnetic"}, "notes_on_the_results": {"notes": ["In this calculation it is a metal. The moment on Nd1 (0.24 μB) counts as induced, and not as a spin. The 4f spins of Nd are left out, since those electrons are held in the core. So these results are for the other spins alone. In the real crystal the 4f spins couple to those, which can change the order, its temperature and its magnons, most where the other spins' own couplings are weak.", "All of one atom's couplings add up to: Fe +68.5 meV. In such a sum each counts as positive where it favours this order. The model fades them out between 7 and 14 Å, and each sum is of the faded ones, though the chief couplings are given whole. Pairs that the crystal's symmetry relates have different couplings in this order, which no Heisenberg model on a rigid lattice would give. The couplings are therefore averaged for all but the magnons, and then add up to: Fe +60.8 meV. In the model, parallel spins lie 44 meV per spin above this order, with the structure held.", "This order isn't quite stable in the model, but cooling it in UppASD finds nothing that is lower by a thousandth of its energy.", "Couplings that oppose this order cancel 33% of those that favour it. The Monte Carlo's figure is sensitive to errors in that share.", "The magnons are from linear spin-wave theory without anisotropy. The higher magnons would be broadened by the electrons' spin flips.", "The remaining notes are on the crystal's structure and ground state.", "Such an estimate is often off by about 15 meV per atom. The estimate rests on a structure that a learned potential relaxed, and DFT didn't.", "In its magnetic order, a distortion shifts atoms by up to 0.01 Å, which is averaged out in the structure that is given."]}, "run_times": {"this_property": ["Our DFT code, r²SCAN single point (26 atoms, 36 k-points, spin-polarised, light settings): 9 s on 16 vCPUs (AMD EPYC).", "Our DFT code, r²SCAN single point with exchange couplings (26 atoms, 252 k-points, spin-polarised): 82 min on 32 vCPUs (AMD EPYC).", "UppASD, classical Heisenberg Monte Carlo temperature scan with the model's ground state and spin waves (4 spins and 200 couplings per cell, supercells of some thousands of spins): 25 s on 16 vCPUs (AMD EPYC).", "Together these used 44 vCPU-hours."]}}